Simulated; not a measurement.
{"formula": "LaPd3O4", "space_group": "Pm-3n", "property": "optical response and colour of a metal", "method": {"name": "r²SCAN", "program": "dft", "known_error": "In our tests on 21 metals, its reflectance near 633 nm missed the measured one by 4 percentage points in the median, but by 19 to 28 in copper, TiN and AuAl₂, and in an earlier test by 38 in VN."}, "notes": ["The spectrum is that of independent particles, without local fields or spin–orbit coupling. The free electrons' damping isn't calculated, but taken as 0.1 eV. The transitions between bands are smeared by 0.1 eV, and their lifetimes, which would smooth peaks and dips, are left out.", "A reflectance is a flat surface's at normal incidence, and the colour is that of its mirror reflection in daylight. They and ε are means over polarisations. The film is free-standing and has that mean ε, and the sunlight is AM1.5G. The sphere is far smaller than the wavelength, and a value for a range is a mean over photon energy. The dip is the lowest clear local minimum from 390 to 750 nm, and its place is only rough.", "r²SCAN misplaces the f levels of La, so the transitions from or to them are unreliable.", "The lowest plasmon is taken as the first energy at which ε₁ rises through zero with an ε₂ under 2, or under 5 if that zero is sharp. The strongest peak of energy loss can lie far higher. Over 8 eV ε₁ often grazes zero, so the plasmon can be many eV wide, and another zero could have counted. Its energy hasn't been tested against measurement."], "structure": {"cell": {"a": 5.914}, "sites": [["La", "2a", 0, 0, 0], ["Pd", "6c", 0.25, 0, 0.5], ["O", "8e", 0.25, 0.25, 0.25]], "relaxed_in": "r²SCAN", "starting_structure": "a calculated one from the Alexandria database"}, "values": {"unscreened_plasma_energy_of_free_electrons_eV": 2.43, "lowest_plasmon_eV": 22.53, "interband_onset_eV": null, "reflectance_percent": {"450 nm": 35, "550 nm": 32, "633 nm": 30, "650 nm": 29}, "permittivity_at_633_nm": {"ε1": 4.7, "ε2": 7.0}, "dip_in_reflectance": {"wavelength_nm": 670, "reflectance_percent": 28}, "interband_ε2": {"0.5 eV": 20, "0.75 eV": 5.2, "1 eV": 6.0, "1.25 eV": 9.2, "1.5 eV": 12, "2 eV": 7.0, "3 eV": 6.9, "5 eV": 4.7}, "colour_CIELAB": {"L*": 63, "a*": -1, "b*": -4, "C*": 4}, "sunlight_absorbed_by_an_opaque_piece_percent": 63, "daylight_through_a_10_nm_film_percent": 47, "absorption_of_a_small_sphere_in_water_um2_per_um3": {"400 to 700 nm": 18, "700 to 1350 nm": 8.2}, "mean_interband_ε2_from_800_to_2500_nm": 8.6}, "ground_state": {"method": "r²SCAN", "program": "dft", "energy_above_hull_meV_per_atom": 31, "magnetic_order": "none"}, "notes_on_the_results": {"notes": ["The mean ε₁ first rises through zero at 0.85 eV, but with an ε₂ of 5.8 that is too damped to count as a plasmon. The lowest zero that is sharp, or has little loss, is the plasmon at 22.53 eV.", "Up to 8 eV, the mean ε₂ of the transitions between bands has local peaks of 14 at 1.6 eV, 8.8 at 2.7 eV, 6.9 at 5.3 eV and 6.2 at 6.2 eV. It is already over 1 at 0.3 eV, the lowest energy that is looked at, so no onset is given. A clear window, in which it stays under 1 just above the plasmon, is looked for only where the plasmon lies under 5 eV.", "Between 0.5 and 5 eV, a small sphere of it in water absorbs with its most prominent peak at 3.67 eV, where its cross-section for each volume is 44 μm² per μm³ and ε is 0.98 + 4.8i. The sphere's plasmon needs ε₁ near −3.5 and a small ε₂."]}, "run_times": {"this_property": ["r²SCAN single point with independent-particle optics (16 atoms, 500 k-points, 210 bands, k·p interpolation between the k-points): 91 s on 4 vCPUs (AMD EPYC)."]}}